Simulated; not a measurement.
{"material": "amorphous C₅₃H₄₇ at 1.715 g/cm³", "family": "covalent amorphous films", "design": {"base": "C", "second": "H", "second_percent": 47, "third": null, "third_percent": 0, "fourth": null, "fourth_percent": 0, "packing": 74}, "nominal_atomic_percent": {"C": 53.0, "H": 47.0}, "method": "One cell of this glass, which learned potentials quenched from the melt and DFT then relaxed. One cell's values scatter about the glass's. Springs hindered gas molecules from forming while it was hot, and where there is Si they also hinder any O from bonding to C or H. The density is an input. So fast a quench leaves far more dangling bonds than a real film has, and the composition may really crystallise or unmix. VASP then calculated the cells in r²SCAN+rVV10 at one k-point, without spin. A cell counts as relaxed if no force is over 0.15 eV/Å. A learned potential proposes how the ions follow a strain or a field, and directions in which it slides are pinned. That can leave one cell's modulus a fifth too high. The moduli are Voigt's averages, an upper bound. Neighbours are counted within 0.4 Å of the sum of their covalent radii but not across four-membered rings, and their means are over the atoms other than hydrogen. The mean bond length averages each kind of bond's median, and leaves out bonds to hydrogen. The formation energy is from the elements' crystals and molecules, whose runs had their own cutoff and k-meshes, with no correction. The electrons' responses are plain r²SCAN's. The spectrum is of independent electrons on a finer mesh, with the empty bands raised by HSE06's shift. The index is at 633 nm, from ε∞ in a finite field, with that spectrum's dispersion. A defect's absorption can pull a cell's index below √ε∞.", "check_against_measurements": {"summary": "Against measurements on deposited films, at their measured densities, this method's mean error, and its root-mean-square error in a change, were: Young's modulus 15% high and 31% (9 cases, and 4 with no value); index 31% high and 76% (10 cases, and 7 with no value); dielectric constant κ 4% low and 23% (13 cases, and 1 with no value). Over amorphous materials of all sorts, they were 1% high and 2% for 50 bond lengths, and 1% high and 13% for 53 coordination numbers. The index did no better than predicting no change. No formation energy or thermal conductivity was compared.", "properties": {"Young's modulus": {"bar": "missed, with an error in a change of 31%, against a bar of 22% and 143% for predicting no change", "least_change_taken_as_resolved": "37%"}, "dielectric constant κ": {"bar": "missed, with an error in a change of 23%, against a bar of 15% and 40% for predicting no change", "least_change_taken_as_resolved": "27%"}, "mean bond length": {"bar": "missed, with an error in a change of 2.7% among films, against a bar of 2% and 22% for predicting no change", "least_change_taken_as_resolved": "4%"}, "mean coordination number": {"bar": "missed, with an error in a change of 13% (15% among films), against a bar of 10% and 69% for predicting no change", "least_change_taken_as_resolved": "17%"}}, "failed": {"refractive index": "an error in a change of 76%, against a bar of 3.5% and 18% for predicting no change"}}, "atoms_in_the_cell": {"C": 79, "H": 70}, "density_g_per_cm3": 1.715, "youngs_modulus_gpa": 112.184, "mean_coordination": 3.519, "mean_bond_length_angstrom": 1.499, "formation_energy_ev_per_atom": 0.086, "pressure_gpa": 3.617, "bulk_modulus_gpa": 79.554, "shear_modulus_gpa": 44.342, "hse06_gap_between_levels_at_gamma_ev": 0.391, "failures": ["It gave no response to a field. Its gap in r²SCAN is under 0.25 eV, which is too narrow for a finite field."], "structure_from_the_learned_potential": {"cubic_cell_side_angstrom": 9.957, "positions_angstrom": {"C": [[4.427, 0.414, 4.317], [0.024, 3.801, 2.393], [8.228, 9.513, 7.696], [5.748, 3.937, 6.889], [3.476, 2.422, 0.284], [8.02, 6.455, 4.248], [4.609, 0.556, 6.927], [1.137, 2.278, 0.902], [1.054, 9.734, 9.45], [9.847, 6.457, 7.923], [1.318, 5.003, 6.633], [2.742, 6.726, 0.954], [9.84, 0.644, 9.477], [6.09, 2.643, 0.569], [3.169, 1.273, 4.254], [8.818, 3.441, 1.733], [2.157, 4.959, 9.508], [2.301, 0.325, 9.91], [1.238, 3.376, 1.804], [2.238, 6.136, 8.592], [0.228, 4.543, 6.01], [5.772, 4.957, 1.846], [9.521, 6.58, 1.296], [8.823, 4.62, 6.602], [8.553, 0.549, 8.78], [2.359, 8.559, 2.787], [2.576, 4.182, 1.885], [2.514, 4.377, 6.027], [9.793, 4.562, 3.69], [2.285, 1.63, 0.431], [2.624, 2.848, 6.312], [0.091, 8.855, 6.121], [7.558, 1.462, 8.92], [2.784, 4.764, 3.324], [1.129, 5.879, 7.695], [0.068, 7.851, 8.308], [7.39, 6.308, 8.046], [3.14, 2.68, 4.883], [4.852, 0.609, 1.84], [7.504, 2.624, 9.832], [3.448, 8.301, 8.944], [6.045, 1.623, 1.709], [4.764, 7.578, 8.589], [2.206, 3.953, 4.538], [3.547, 9.481, 9.859], [5.054, 9.892, 3.174], [0.602, 3.801, 4.774], [9.421, 8.771, 7.302], [7.155, 7.102, 9.167], [1.044, 8.306, 9.137], [9.873, 1.804, 0.364], [2.278, 7.401, 9.483], [7.75, 2.775, 5.14], [2.538, 6.234, 3.374], [5.755, 8.609, 0.624], [4.77, 9.738, 5.639], [9.558, 8.072, 1.497], [0.382, 2.323, 5.119], [8.911, 1.854, 5.441], [3.849, 3.338, 1.415], [8.321, 4.959, 4.142], [5.759, 7.709, 3.983], [1.281, 2.113, 6.378], [5.902, 8.758, 3.082], [4.68, 9.567, 0.707], [2.484, 7.137, 2.382], [8.744, 2.59, 0.676], [6.672, 8.572, 1.818], [9.585, 9.445, 4.828], [2.44, 5.258, 0.807], [7.83, 4.281, 5.444], [5.928, 7.75, 9.503], [6.438, 4.683, 5.808], [8.638, 5.871, 7.509], [5.21, 3.934, 0.898], [1.363, 8.129, 5.875], [5.86, 5.757, 5.243], [6.545, 6.665, 4.406], [8.559, 0.571, 4.699]], "H": [[9.269, 8.595, 4.226], [7.555, 3.558, 9.238], [4.152, 8.836, 5.762], [0.6, 8.451, 1.401], [4.14, 3.115, 4.785], [7.773, 0.088, 6.869], [2.549, 6.631, 4.38], [3.57, 0.695, 7.213], [0.315, 6.109, 1.907], [7.559, 0.234, 4.98], [3.471, 4.863, 6.175], [6.967, 1.05, 1.674], [0.754, 1.746, 4.272], [3.925, 1.141, 1.922], [4.245, 1.728, 0.016], [1.148, 7.247, 5.273], [8.51, 6.863, 5.144], [5.076, 5.782, 1.988], [0.723, 2.432, 7.263], [4.792, 7.707, 4.468], [8.751, 3.763, 7.301], [7.46, 9.317, 1.714], [2.545, 9.256, 1.987], [5.022, 4.433, 9.895], [6.894, 2.332, 5.651], [9.724, 6.281, 0.272], [6.456, 3.477, 7.576], [3.378, 3.042, 9.341], [5.567, 2.23, 9.676], [6.513, 6.02, 7.502], [7.473, 8.831, 8.073], [7.997, 7.353, 9.784], [4.609, 6.498, 8.561], [5.084, 4.585, 7.466], [0.52, 9.808, 4.318], [0.38, 5.509, 3.642], [3.835, 6.851, 0.869], [5.934, 4.529, 2.833], [7.891, 3.899, 2.012], [3.146, 6.068, 7.993], [1.858, 7.802, 6.775], [2.804, 1.338, 3.229], [8.889, 1.654, 6.512], [5.085, 0.01, 7.739], [5.048, 7.833, 7.562], [5.085, 1.526, 6.877], [9.207, 8.366, 2.478], [2.049, 8.747, 5.305], [2.41, 0.684, 4.776], [6.074, 2.149, 2.667], [6.692, 1.308, 8.287], [3.055, 8.675, 7.995], [1.461, 1.045, 6.533], [5.789, 9.358, 5.587], [8.972, 8.618, 0.77], [7.51, 2.697, 4.078], [1.819, 4.01, 9.131], [8.564, 6.133, 1.555], [3.051, 8.766, 3.59], [8.414, 6.998, 3.401], [4.836, 6.009, 5.502], [1.365, 8.756, 3.167], [4.107, 2.787, 2.313], [8.485, 0.817, 3.632], [5.124, 3.145, 6.488], [7.163, 7.607, 1.837], [3.242, 2.601, 7.167], [3.861, 4.676, 3.516], [7.63, 4.6, 3.402], [6.701, 5.387, 1.477]]}}, "structure_relaxed_by_dft": {"cubic_cell_side_angstrom": 9.957, "positions_angstrom": {"C": [[4.44, 0.403, 4.304], [0.023, 3.8, 2.407], [8.191, 9.495, 7.709], [5.728, 3.933, 6.889], [3.462, 2.452, 0.272], [8.027, 6.462, 4.231], [4.651, 0.539, 6.91], [1.133, 2.284, 0.913], [1.047, 9.751, 9.45], [9.832, 6.451, 7.949], [1.294, 4.981, 6.652], [2.739, 6.738, 0.967], [9.841, 0.658, 9.469], [6.087, 2.669, 0.543], [3.174, 1.26, 4.252], [8.811, 3.411, 1.764], [2.141, 4.967, 9.517], [2.305, 0.333, 9.922], [1.24, 3.393, 1.808], [2.23, 6.14, 8.596], [0.212, 4.509, 6.032], [5.784, 4.97, 1.84], [9.517, 6.547, 1.305], [8.799, 4.607, 6.607], [8.539, 0.561, 8.767], [2.369, 8.572, 2.806], [2.573, 4.199, 1.887], [2.503, 4.372, 6.037], [9.788, 4.564, 3.702], [2.287, 1.636, 0.443], [2.621, 2.835, 6.32], [0.073, 8.834, 6.139], [7.563, 1.494, 8.891], [2.793, 4.766, 3.335], [1.102, 5.867, 7.715], [0.053, 7.845, 8.328], [7.378, 6.274, 8.072], [3.139, 2.668, 4.887], [4.853, 0.632, 1.828], [7.509, 2.657, 9.812], [3.456, 8.304, 8.939], [6.031, 1.66, 1.695], [4.767, 7.553, 8.612], [2.196, 3.944, 4.551], [3.558, 9.491, 9.855], [5.07, 9.909, 3.154], [0.591, 3.784, 4.782], [9.386, 8.743, 7.313], [7.146, 7.083, 9.202], [1.043, 8.319, 9.129], [9.872, 1.817, 0.362], [2.275, 7.413, 9.482], [7.733, 2.769, 5.13], [2.565, 6.235, 3.393], [5.78, 8.633, 0.633], [4.758, 9.693, 5.63], [9.592, 8.04, 1.491], [0.374, 2.306, 5.117], [8.895, 1.84, 5.432], [3.851, 3.356, 1.406], [8.317, 4.961, 4.143], [5.758, 7.711, 3.923], [1.277, 2.095, 6.381], [5.929, 8.778, 3.037], [4.689, 9.576, 0.708], [2.488, 7.144, 2.402], [8.739, 2.603, 0.674], [6.754, 8.647, 1.789], [9.586, 9.435, 4.838], [2.437, 5.27, 0.818], [7.81, 4.276, 5.436], [5.932, 7.73, 9.531], [6.422, 4.697, 5.808], [8.614, 5.864, 7.523], [5.206, 3.961, 0.884], [1.373, 8.146, 5.893], [5.864, 5.794, 5.262], [6.544, 6.685, 4.392], [8.548, 0.553, 4.687]], "H": [[9.306, 8.585, 4.213], [7.56, 3.595, 9.223], [4.1, 8.818, 5.768], [0.648, 8.386, 1.383], [4.143, 3.101, 4.793], [7.725, 0.042, 6.866], [2.599, 6.631, 4.402], [3.618, 0.717, 7.206], [0.305, 6.067, 1.922], [7.542, 0.214, 4.954], [3.457, 4.872, 6.188], [6.966, 1.102, 1.698], [0.754, 1.732, 4.269], [3.909, 1.139, 1.913], [4.231, 1.773, 9.934], [1.208, 7.314, 5.207], [8.53, 6.889, 5.112], [5.102, 5.811, 1.988], [0.716, 2.411, 7.269], [4.768, 7.687, 4.367], [8.705, 3.758, 7.315], [7.521, 9.415, 1.686], [2.575, 9.26, 1.997], [5.008, 4.47, 9.885], [6.877, 2.321, 5.645], [9.719, 6.237, 0.281], [6.445, 3.49, 7.583], [3.318, 3.09, 9.343], [5.57, 2.254, 9.646], [6.494, 5.94, 7.56], [7.435, 8.827, 8.117], [7.998, 7.333, 9.814], [4.592, 6.473, 8.597], [5.053, 4.566, 7.471], [0.534, 9.821, 4.361], [0.382, 5.511, 3.663], [3.832, 6.866, 0.891], [5.936, 4.531, 2.83], [7.875, 3.844, 2.063], [3.135, 6.062, 7.988], [1.868, 7.77, 6.778], [2.803, 1.326, 3.226], [8.871, 1.633, 6.506], [5.126, 9.948, 7.726], [5.073, 7.787, 7.583], [5.163, 1.492, 6.829], [9.256, 8.35, 2.478], [2.059, 8.829, 5.392], [2.421, 0.656, 4.772], [6.039, 2.205, 2.648], [6.709, 1.372, 8.231], [3.083, 8.677, 7.979], [1.461, 1.025, 6.538], [5.765, 9.27, 5.573], [9.011, 8.595, 0.763], [7.489, 2.685, 4.066], [1.765, 4.023, 9.151], [8.547, 6.125, 1.571], [3.068, 8.777, 3.607], [8.41, 6.982, 3.362], [4.845, 6.069, 5.534], [1.372, 8.788, 3.17], [4.105, 2.795, 2.302], [8.495, 0.794, 3.614], [5.126, 3.125, 6.486], [7.252, 7.683, 1.809], [3.242, 2.575, 7.176], [3.869, 4.653, 3.533], [7.634, 4.602, 3.391], [6.723, 5.39, 1.474]]}}, "run_times": ["melt and quenches on learned NEPs in LAMMPS, and an anneal on PET-MAD-S 1.6, 6 runs (149 atoms): 5,995 to 11,237 s each on 4 vCPUs (AMD EPYC, Intel Xeon).", "r²SCAN+rVV10 relaxation in VASP, 6 runs (149 atoms): 522 to 1,133 s each on 16 vCPUs (AMD EPYC, Intel Xeon).", "r²SCAN response to a field in VASP, with no result, 3 runs: 68 to 4,943 s each on 16 vCPUs (AMD EPYC).", "r²SCAN+rVV10 elastic constants in VASP, 6 runs (149 atoms): 645 to 2,030 s each on 16 vCPUs (AMD EPYC, Intel Xeon).", "HSE06 levels in VASP, 4 runs (149 atoms): 99 to 549 s each on 16 vCPUs (AMD EPYC).", "r²SCAN optical spectrum in VASP, 4 runs (149 atoms): 360 to 650 s each on 16 vCPUs (AMD EPYC).", "r²SCAN response to a field in VASP (149 atoms): 1,701 s on 16 vCPUs (AMD EPYC).", "r²SCAN+rVV10 force constants in VASP (149 atoms): 612 s on 16 vCPUs (AMD EPYC)."]}